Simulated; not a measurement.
{"formula": "Ba3SbN", "space_group": "Pm-3m", "property": "relaxed structure and formation energy", "method": {"name": "r²SCAN+rVV10", "program": "dft"}, "notes": ["A learned potential took the relaxation's first steps, and DFT finished it. No distortion of lower symmetry was looked for, except any that an order of spins or orbitals brings, so the crystal may be unstable against one.", "The values with spin–orbit coupling rest on a further run, with no atom moved. All the others leave it out.", "The hull is built from a list of measured and predicted phases of these elements, in the same method. Most of those were relaxed by a learned potential and then loosely by DFT, which in a few left the potential's cell as it was.", "The formation energy is relative to bcc Ba, rhombohedral Sb and N₂ molecules.", "The relaxed crystal is itself among the listed phases, one from the Materials Project."], "caution": "Some of these results are doubtful; see the notes after them.", "values": {"formation_energy_eV_per_atom": -1.07, "energy_above_hull_meV_per_atom": 63, "cohesive_energy_eV_per_atom": 3.92, "band_gap_eV": 0.0, "states_at_fermi_level_per_eV_per_atom": 0.03, "unenhanced_sommerfeld_coefficient_mJ_per_K2_per_mol_of_atoms": 0.07, "density_g_per_cm3": 5.53, "volume_Å3_per_atom": 32.9, "magnetic_order": "none", "formation_energy_with_spin_orbit_eV_per_atom": -1.071, "band_gap_with_spin_orbit_eV": 0.0, "states_at_fermi_level_with_spin_orbit_per_eV_per_atom": 0.03, "dimensions_of_bonding": 3, "is_polar": false, "nearest_neighbours_Å": {"Ba–N": 2.74, "Ba–Sb": 3.87}, "neighbours": {"Ba": "2 N at 2.74 Å (180° apart), 8 Ba at 3.87 Å and 4 Sb at 3.87 Å", "Sb": "12 Ba at 3.87 Å [cuboctahedron]", "N": "6 Ba at 2.74 Å [NBa₆ octahedron]"}, "lowest_mixture_of_other_formulas": [{"formula": "Ba5Sb3", "space_group": "P6_3/mcm", "share_of_atoms": 0.533, "formation_energy_eV_per_atom": -1.262, "structure_is_from": "the Materials Project"}, {"formula": "Ba12N7", "space_group": "P2/m", "share_of_atoms": 0.372, "formation_energy_eV_per_atom": -0.672, "structure_is_from": "our own calculations"}, {"formula": "BaN2", "space_group": "C2/c", "share_of_atoms": 0.094, "formation_energy_eV_per_atom": -0.758, "structure_is_from": "the Materials Project"}], "energy_above_that_mixture_meV_per_atom": -75}, "structure": {"cell": {"a": 5.479}, "sites": [["Ba", "3c", 0, 0.5, 0.5], ["Sb", "1a", 0, 0, 0], ["N", "1b", 0.5, 0.5, 0.5]], "relaxed_in": "r²SCAN+rVV10", "before_relaxation": {"source": "a calculated one from the Materials Project", "space_group": "Pm-3m", "cell": {"a": 5.574}, "sites": [["Ba", "3c", 0, 0.5, 0.5], ["Sb", "1a", 0, 0, 0], ["N", "1b", 0.5, 0.5, 0.5]]}}, "notes_on_the_results": {"notes": ["The states at the Fermi level are averaged over about 0.1 eV. Its bands overlap so little that this average may be what gives it most of them, so they and the Sommerfeld coefficient are only rough.", "The crystal lies 63 meV per atom above another structure of this formula, one from the Materials Project in space group P6_3/mmc. That structure has a formation energy of −1.132 eV per atom and 32.4 Å³ per atom, and is listed with 10 atoms in its primitive cell. On its own mesh of k-points, that structure's gap is 1.1 eV in r²SCAN+rVV10. The Materials Project or the COD lists a sample in that space group.", "No moments survive from a start with parallel spins.", "Any gap is under 0.05 eV, as the valence and conduction bands touch or nearly do. They are at most 0.03 eV apart.", "With spin–orbit coupling it has no gap, as the valence and conduction bands touch.", "Its bands, in r²SCAN+rVV10, touch or overlap only slightly, and that functional can close a real gap."], "on_the_method": {"known_error": "On compounds with a large volume per atom in our tests, it missed measured formation enthalpies by 0.06 eV per atom and volumes by 1.7% on average. Its competing phases and elements may have used any of our builds. Put on one zero, their energies agreed within 0.13 meV per atom in nine of ten, but about one magnetic run in fifty ended in another state."}}, "run_times": {"relaxation_and_ground_state": ["The learned potential PET-MAD, first guess at the structure, which DFT may not use (5 atoms): 13 s on 4 vCPUs (Intel Xeon).", "r²SCAN+rVV10 single point, 4 runs (5 atoms): from 5 s (54 k-points, spin-polarised) to 7 s (256 k-points, spin-polarised, light settings) on 4 vCPUs (AMD EPYC), summing to 23 s.", "r²SCAN+rVV10 relaxation (5 atoms, 256 k-points, 4 steps): 9 s on 4 vCPUs (AMD EPYC).", "r²SCAN+rVV10 single point with band energies, 2 runs (5 atoms, 7×7×7 k-mesh): 6 s (bands at 2 k-points) and 7 s (bands at 68 k-points) on 4 vCPUs (AMD EPYC).", "r²SCAN+rVV10 single point with band energies (5 atoms, 7×7×7 k-mesh, bands at 176 k-points): 6 s on 16 vCPUs (Intel Xeon).", "r²SCAN+rVV10 single point with density of states (5 atoms, 108 k-points, 864-point k-mesh for the density of states): 5 s on 4 vCPUs (AMD EPYC).", "r²SCAN+rVV10+SOC single point with density of states (5 atoms, 108 k-points, 864-point k-mesh for the density of states): 16 s on 16 vCPUs (Intel Xeon).", "r²SCAN+rVV10+SOC single point with band energies (5 atoms, 108 k-points, bands at 10 k-points): 7 s on 4 vCPUs (AMD EPYC).", "Together these used 11 vCPU-minutes."]}}